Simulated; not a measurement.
{"formula": "FrCuPaS3", "space_group": "Cmcm", "property": "refractive index and optical absorption", "method": {"name": "r²SCAN+rVV10 by independent particles, moved to HSE06's gap, without excitons, local fields, phonons or spin–orbit coupling", "program": "dft", "known_error": "We have no test on magnets, and in our tests on 54 other crystals with direct gaps over 1.2 eV, it missed the refractive index measured below the gap by 3% on average."}, "notes": ["Spin–orbit coupling, which is left out, splits a partly filled f shell, and may change the gap and this spectrum markedly.", "The onsets share the error of HSE06's gap. We have no test on such magnets, and in our tests on four magnetic dioxides of actinides HSE06 missed the measured gap by 0.3 eV on average.", "The remaining notes are on the crystal's structure and ground state.", "Nearly all the compounds of Fr from which the hull is built are copies of like elements' compounds, so a missing competing phase is likelier than usual.", "Few compounds of Pa have been made, so a missing competing phase is likelier than usual.", "A partly filled 5f shell has several states in r²SCAN, and a calculation can end in one that is up to 0.1 eV per atom above the lowest, with another gap and another ranking of the magnetic orders.", "r²SCAN puts the filled 5f levels of protactinium too high and the empty ones too low, so the real gap may be much wider than r²SCAN's.", "With spin–orbit coupling a gap in r²SCAN+rVV10 is usually too narrow, so it needn't be nearer the real one than the gap without.", "r²SCAN+rVV10 can choose the wrong magnetic order, or give one to a crystal that really has none."], "caution": "Some of these results are doubtful; see the notes after them.", "structure": {"cell": {"a": 4.044, "b": 15.476, "c": 10.437}, "sites": [["Fr", "4c", 0, 0.2604, 0.25], ["Cu", "4c", 0, 0.5346, 0.25], ["Pa", "4a", 0, 0, 0], ["S", "4c", 0, 0.9497, 0.25], ["S", "8f", 0, 0.3871, 0.5614]], "relaxed_in": "r²SCAN+rVV10", "starting_structure": "a guess, made by putting other elements into another crystal's structure, with its cell estimated from like compounds, by learned potentials and a fit to DFT's volumes"}, "values": {"refractive_index_at_long_wavelengths": 2.26, "electronic_permittivity": 5.1, "refractive_index_at_589_nm": 2.41, "refractive_index_at_589_nm_by_polarisation": {"along a": 2.49, "along b": 2.2, "along c": 2.51}, "birefringence_at_long_wavelengths": 0.209, "birefringence_at_589_nm": 0.314, "abbe_number": null, "onset_of_direct_absorption_at_1_per_μm_eV": 2.27, "onset_above_band_gap_eV": 0.02, "onset_of_direct_absorption_at_10_per_μm_eV": 4.13, "direct_absorption_at_589_nm_per_μm": 0, "efficiency_of_an_ideal_solar_cell_0.5_μm_thick_by_direct_absorption_percent": 15.6}, "ground_state": {"method": "r²SCAN+rVV10", "program": "dft", "energy_above_hull_meV_per_atom": 0, "magnetic_order": "antiferromagnetic"}, "notes_on_the_results": {"notes": ["Every transition is moved up by 1.53 eV, which makes the least direct gap 2.26 eV, as in HSE06. That is also its band gap, to within 0.02 eV.", "The transition across r²SCAN+rVV10's least direct gap is forbidden or nearly so: its Kane energy 2|p|²/m is under 0.01 eV. No transition at that point up to 3.0 eV higher has a mean Kane energy of 1 eV.", "Some polarisation reaches 1 per μm at 2.26 eV, and at 2.47 eV all of them do, a spread of 0.21 eV. By axis, it is first reached at 2.29 eV along a, 2.45 eV along b and 2.26 eV along c.", "Up to 9 eV, the mean ε₂, smoothed by 0.1 eV, has 5 peaks, of which the lowest in energy and the most prominent are 1.0 at 2.6 eV, 5.5 at 5.2 eV, 4.8 at 6.4 eV and 5.6 at 7.2 eV.", "The mean index rises by 0.0736 from 656 to 486 nm, for an Abbe number of 19.1, which doesn't count, since the crystal absorbs at or near those wavelengths.", "Sunlight (AM1.5G) offers 9.8 mA/cm² above the band gap of 2.25 eV, of which a film 500 nm thick on a mirror, with no reflection at its front, absorbs 8.7. With only the radiative loss of a perfect absorber with that gap, a film's efficiency would be 15.6%. That is as uncertain as the absorption near the edge.", "The shift exceeds the gap that it corrects, so the strength of the absorption near the edge is uncertain. Where that absorption is strong, the index is uncertain too, even at long wavelengths. In a magnet one shift for all transitions is crude, and those within an ion's own shell, which colour many such crystals, are missing. With Pa, spin–orbit coupling could lower the edge by anything from almost nothing to about 1.2 eV, and no value from this spectrum is corrected for that. If p, d or f levels of Pa form a band edge, spin–orbit coupling mixes them, which can brighten a weak or forbidden transition, though not one that parity forbids, and can shrink the spread between polarisations. r²SCAN+rVV10 misplaces the f levels of Pa, so the transitions from or to them are unreliable.", "The order of its spins splits polarisations that the given structure makes alike, so the spread of the onsets is unsure, and the birefringence may owe something to that order.", "The remaining notes are on the crystal's structure and ground state.", "The ground state's moments on protactinium are the spins alone, without the orbital moments that spin–orbit coupling brings. The real moments on protactinium, and their order, may be quite different, or they may vanish.", "The ground state's band edges weren't searched for again with spin–orbit coupling, so its gap with that may be too wide."]}, "run_times": {"this_property": ["HSE06 single point with band energies, with its SCF unconverged, 2 runs (24 atoms, 6 k-points, bands at 3 k-points, spin-polarised): 2.8 to 4.1 min each on 32 vCPUs (Intel Xeon).", "PBEsol+U single point, 2 runs (24 atoms, 4 k-points, spin-polarised): 60 s to 8.7 min each on 4 vCPUs (Intel Xeon).", "PBEsol+U search for the lowest filling of the orbitals (24 atoms, 4 k-points, spin-polarised, light settings): 2.6 min on 4 vCPUs (Intel Xeon).", "HSE06 single point with band energies (24 atoms, 6 k-points, bands at 3 k-points, spin-polarised): 9.6 min on 32 vCPUs (Intel Xeon).", "r²SCAN+rVV10 single point with independent-particle optics, 2 runs (24 atoms, 60 k-points, spin-polarised): 13 min (1 k-point for the optics, 85 empty bands) and 57 min (165 empty bands, k·p interpolation between the k-points) on 16 vCPUs.", "Together these used 28 vCPU-hours."]}}